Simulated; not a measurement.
{"formula": "SrAl8", "space_group": "I4/mmm", "property": "optical response and colour of a metal", "method": {"name": "r²SCAN", "program": "dft", "known_error": "In our tests on 21 metals, its reflectance near 633 nm missed the measured one by 4 percentage points in the median, but by 19 to 28 in copper, TiN and AuAl₂, and in an earlier test by 38 in VN."}, "notes": ["The spectrum is that of independent particles, without local fields or spin–orbit coupling. The free electrons' damping isn't calculated, but taken as 0.1 eV. The transitions between bands are smeared by 0.1 eV, and their lifetimes, which would smooth peaks and dips, are left out.", "A reflectance is a flat surface's at normal incidence, and the colour is that of its mirror reflection in daylight. They and ε are means over polarisations. The film is free-standing and has that mean ε, and the sunlight is AM1.5G. The sphere is far smaller than the wavelength, and a value for a range is a mean over photon energy. The dip is the lowest clear local minimum from 390 to 750 nm, and its place is only rough.", "The lowest plasmon is taken as the first energy at which ε₁ rises through zero with an ε₂ under 2, or under 5 if that zero is sharp. The strongest peak of energy loss can lie far higher. Over 8 eV ε₁ often grazes zero, so the plasmon can be many eV wide, and another zero could have counted. Its energy hasn't been tested against measurement."], "structure": {"cell": {"a": 8.97, "c": 4.282}, "sites": [["Sr", "2a", 0, 0, 0], ["Al", "8h", 0.3123, 0.3123, 0], ["Al", "8i", 0.351, 0, 0]], "relaxed_in": "r²SCAN", "starting_structure": "a calculated one from the Alexandria database"}, "values": {"unscreened_plasma_energy_of_free_electrons_eV": 6.59, "least_unscreened_plasma_energy_over_polarisations_eV": 6.36, "polarisation_of_plasmon_and_onset": "none, as they are those of the mean ε", "lowest_plasmon_eV": 14.09, "interband_onset_eV": null, "reflectance_percent": {"450 nm": 81, "550 nm": 81, "633 nm": 79, "650 nm": 79}, "permittivity_at_633_nm": {"ε1": -32, "ε2": 37}, "dip_in_reflectance": {"wavelength_nm": 680, "reflectance_percent": 78}, "interband_ε2": {"0.5 eV": 163, "0.75 eV": 96, "1 eV": 74, "1.25 eV": 56, "1.5 eV": 49, "2 eV": 34, "3 eV": 12, "5 eV": 2.2}, "plasmonic_quality_−ε1/ε2_at_633_nm": 0.88, "colour_CIELAB": {"L*": 92, "a*": -1, "b*": 0, "C*": 1}, "sunlight_absorbed_by_an_opaque_piece_percent": 19, "daylight_through_a_10_nm_film_percent": 10, "width_of_hyperbolic_range_eV": 0.0, "absorption_of_a_small_sphere_in_water_um2_per_um3": {"400 to 700 nm": 5.9, "700 to 1350 nm": 1.9}, "mean_interband_ε2_from_800_to_2500_nm": 81}, "ground_state": {"method": "r²SCAN", "program": "dft", "energy_above_hull_meV_per_atom": 202, "magnetic_order": "none"}, "notes_on_the_results": {"notes": ["The free electrons' plasma energy is 6.59 eV (6.4 across c and 7.0 along c). With the transitions between bands, the lowest plasmon lies at 14.09 eV, where the mean ε₁ rises through zero and ε₂, with the free electrons' part, is 0.08.", "The mean ε₂ of the transitions between bands is already over 1 at 0.3 eV, the lowest energy that is looked at, so no onset is given. A clear window, in which it stays under 1 just above the plasmon, is looked for only where the plasmon lies under 5 eV.", "At 633 nm, depending on the polarisation, it reflects 78% across c and 81% along c, a contrast of 3 points.", "The absorption of a small sphere of it in water has no strong, clear peak between 0.5 and 5 eV, but rises to 57 μm² per μm³ by 5 eV. The sphere's plasmon needs ε₁ near −3.5 and a small ε₂."]}, "run_times": {"this_property": ["r²SCAN single point with independent-particle optics (9 atoms, 360 k-points, 75 bands, k·p interpolation between the k-points): 1.7 min on 4 vCPUs (Intel Xeon)."]}}